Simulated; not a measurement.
{"series": "The ions of MH3(NHMe), in the gas", "what_changes": "the central atom, M", "about": "These values are gathered from the members' own records, and the series may have further members that aren't given here. A pair of members is compared in the methods that have both. The methods disagree on it if two put it in opposite orders, each by more than any stated margin, and it's otherwise too close to tell if one is within that margin. Signs are counted likewise. A percentage is null where the mean size is within the margin. Agreement between methods doesn't show that they're right.", "quantities": [{"quantity": "the vertical ionisation energy, in eV", "methods_and_checks": ["Single points in PySCF, in a triple-zeta basis with diffuse functions (quadruple zeta for CCSD(T)), on ωB97X-D3(BJ) structures, with a shared spin–orbit shift and, unless the value is vertical, zero-point energy. A member may never have been made. The check that follows covers only the members that are marked as within it. On 58 measured vertical ionisation energies of main-group molecules (all closed-shell, and mostly halides, hydrides and organics), ωB97M-V is off by a mean of 0.14 eV (1.3%), which passes the limit of 3% that was set beforehand, as do its trends."], "members": [{"member": "SiH3(NHMe)", "ωB97M-V": 9.13, "PBE0-D3(BJ)": 8.95, "r²SCAN-D4": 8.83, "B2GP-PLYP-D3(BJ)": 9.12, "CCSD(T)": 9.22}, {"member": "GeH3(NHMe)", "ωB97M-V": 8.93, "PBE0-D3(BJ)": 8.77, "r²SCAN-D4": 8.67, "B2GP-PLYP-D3(BJ)": 8.92, "CCSD(T)": 8.99}, {"member": "SnH3(NHMe)", "ωB97M-V": 8.69, "PBE0-D3(BJ)": 8.53, "r²SCAN-D4": 8.44, "B2GP-PLYP-D3(BJ)": 8.67, "CCSD(T)": 8.76}], "agreement": {"margin": 0.05, "all methods": {"on_each_member's_sign": {"agree": 3, "disagree": 0}, "on_each_pair's_order": {"agree": 3, "disagree": 0}}, "PBE0-D3(BJ) against ωB97M-V": {"on_each_member's_sign": {"agree": 3, "disagree": 0}, "on_each_pair's_order": {"agree": 3, "disagree": 0}, "mean_difference": -0.167, "mean_absolute_difference_as_percent_of_the_mean_size": 1.9, "mean_absolute_difference_in_changes_between_members_as_percent_of_their_mean_size": 4.5}, "r²SCAN-D4 against ωB97M-V": {"on_each_member's_sign": {"agree": 3, "disagree": 0}, "on_each_pair's_order": {"agree": 3, "disagree": 0}, "mean_difference": -0.27, "mean_absolute_difference_as_percent_of_the_mean_size": 3.0, "mean_absolute_difference_in_changes_between_members_as_percent_of_their_mean_size": 11.4}, "B2GP-PLYP-D3(BJ) against ωB97M-V": {"on_each_member's_sign": {"agree": 3, "disagree": 0}, "on_each_pair's_order": {"agree": 3, "disagree": 0}, "mean_difference": -0.0133, "mean_absolute_difference_as_percent_of_the_mean_size": 0.1, "mean_absolute_difference_in_changes_between_members_as_percent_of_their_mean_size": 2.3}, "CCSD(T) against ωB97M-V": {"on_each_member's_sign": {"agree": 3, "disagree": 0}, "on_each_pair's_order": {"agree": 3, "disagree": 0}, "mean_difference": 0.0733, "mean_absolute_difference_as_percent_of_the_mean_size": 0.8, "mean_absolute_difference_in_changes_between_members_as_percent_of_their_mean_size": 6.8}}}, {"quantity": "the adiabatic ionisation energy, in eV", "methods_and_checks": ["Single points in PySCF, in a triple-zeta basis with diffuse functions (quadruple zeta for CCSD(T)), on ωB97X-D3(BJ) structures, with a shared spin–orbit shift and, unless the value is vertical, zero-point energy. A member may never have been made. Each ion has the lowest form that any start reached. Other isomers weren't searched for, and may lie lower. The check that follows covers only the members that are marked as within it. On 34 measured adiabatic ionisation energies of main-group molecules (mostly small hydrides, halides and alkyls, and none of Ga, In, Sn or Zn), ωB97M-V is off by a mean of 0.16 eV (1.6%), which passes the limit of 3% that was set beforehand, as do its trends."], "members": [{"member": "SiH3(NHMe)", "ωB97M-V": 8.63, "PBE0-D3(BJ)": 8.48, "r²SCAN-D4": 8.39, "B2GP-PLYP-D3(BJ)": 8.6, "CCSD(T)": 8.71}, {"member": "GeH3(NHMe)", "ωB97M-V": 8.24, "PBE0-D3(BJ)": 8.11, "r²SCAN-D4": 8.03, "B2GP-PLYP-D3(BJ)": 8.23, "CCSD(T)": 8.34}, {"member": "SnH3(NHMe)", "ωB97M-V": 7.96, "PBE0-D3(BJ)": 7.83, "r²SCAN-D4": 7.76, "B2GP-PLYP-D3(BJ)": 7.95, "CCSD(T)": 8.05}], "agreement": {"margin": 0.05, "all methods": {"on_each_member's_sign": {"agree": 3, "disagree": 0}, "on_each_pair's_order": {"agree": 3, "disagree": 0}}, "PBE0-D3(BJ) against ωB97M-V": {"on_each_member's_sign": {"agree": 3, "disagree": 0}, "on_each_pair's_order": {"agree": 3, "disagree": 0}, "mean_difference": -0.137, "mean_absolute_difference_as_percent_of_the_mean_size": 1.7, "mean_absolute_difference_in_changes_between_members_as_percent_of_their_mean_size": 3.0}, "r²SCAN-D4 against ωB97M-V": {"on_each_member's_sign": {"agree": 3, "disagree": 0}, "on_each_pair's_order": {"agree": 3, "disagree": 0}, "mean_difference": -0.217, "mean_absolute_difference_as_percent_of_the_mean_size": 2.6, "mean_absolute_difference_in_changes_between_members_as_percent_of_their_mean_size": 6.0}, "B2GP-PLYP-D3(BJ) against ωB97M-V": {"on_each_member's_sign": {"agree": 3, "disagree": 0}, "on_each_pair's_order": {"agree": 3, "disagree": 0}, "mean_difference": -0.0167, "mean_absolute_difference_as_percent_of_the_mean_size": 0.2, "mean_absolute_difference_in_changes_between_members_as_percent_of_their_mean_size": 3.0}, "CCSD(T) against ωB97M-V": {"on_each_member's_sign": {"agree": 3, "disagree": 0}, "on_each_pair's_order": {"agree": 3, "disagree": 0}, "mean_difference": 0.09, "mean_absolute_difference_as_percent_of_the_mean_size": 1.1, "mean_absolute_difference_in_changes_between_members_as_percent_of_their_mean_size": 3.0}}}, {"quantity": "the peak of the total cross section for ionisation by electrons, in Å²", "methods_and_checks": ["The binary-encounter-Bethe (BEB) model, on PySCF's Hartree–Fock orbitals with its threshold moved to DFT's ionisation energy, or on G₀W₀'s levels from ωB97X-D3(BJ). Both have core potentials beyond Ne. On 13 measured peak cross sections of main-group molecules (etchants, CO2 and halides of Si, Ga, Ge and Sn), BEB on Hartree–Fock's levels is off by a mean of 1.54 Å² (20.6%), and it misses the limits that were set beforehand (20% in values, 50% in their differences, and 85% of those with the right sign). On those 13, BEB on G₀W₀'s levels is off by 22.7%, and misses the limits too. On 7 more (alcohols, oxides of nitrogen and C2H2), which are too few to judge, the two are off by 12.5% and 20.6%, or 16.1% and 19.5% with a rough value for SiMe4."], "members": [{"member": "SiH3(NHMe)", "BEB on Hartree–Fock's levels": 9.4, "BEB on G₀W₀'s levels": 10.1}, {"member": "GeH3(NHMe)", "BEB on Hartree–Fock's levels": 9.72, "BEB on G₀W₀'s levels": 10.4}, {"member": "SnH3(NHMe)", "BEB on Hartree–Fock's levels": 10.4, "BEB on G₀W₀'s levels": 11.1}], "agreement": {"BEB on G₀W₀'s levels against BEB on Hartree–Fock's levels": {"on_each_member's_sign": {"agree": 3, "disagree": 0}, "on_each_pair's_order": {"agree": 3, "disagree": 0}, "mean_difference": 0.693, "mean_absolute_difference_as_percent_of_the_mean_size": 7.0, "mean_absolute_difference_in_changes_between_members_as_percent_of_their_mean_size": 2.0}}}, {"quantity": "the mean static electronic polarisability, in Å³", "methods_and_checks": ["ωB97M-V without its VV10 term, in PySCF, with all electrons in x2c-TZVPPall and diffuse functions. The polarisability is the electronic part alone, from the dipole in small static fields. The check that follows covers only the members that are marked as within it. On 16 measured polarisabilities (of hydrides, halides, three metallocenes and OsO4), ωB97M-V is off by a mean of 0.31 Å³ (3.6%), which passes the limit of 6% that was set beforehand, as do its trends."], "members": [{"member": "SiH3(NHMe)", "ωB97M-V": 7.5}, {"member": "GeH3(NHMe)", "ωB97M-V": 8.18}, {"member": "SnH3(NHMe)", "ωB97M-V": 9.45}]}]}